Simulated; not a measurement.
{"material": "amorphous Al₀.₅Si₀.₅O₁.₂₇N₀.₃₂ on InAlAs₂", "family": "amorphous insulators on silicon, germanium and other cubic channels", "design": {"channel": "InAlAs2", "host": "Al", "guest": "Si", "share": 0.5, "nitrogen": 0.2}, "what": "one periodic stack of amorphous Al₀.₅Si₀.₅O₁.₂₇N₀.₃₂ and InAlAs₂(001), with two interfaces", "formula": "Al57In24As40N23O93Si33", "method": "A stack is periodic, with two abrupt interfaces on InAlAs₂(001), and has no native oxide, interlayer, hydrogen or fixed charge. Both of the channel's faces end in Al and In. The insulator has just enough extra anions to take the electrons of the faces' cut bonds. The channel is an unstrained, ordered cell of eight atoms, and not a random alloy. The insulator was melted and quenched between the faces by the learned potential PET-MAD, with every mass set to 25 u, under restraints that keep the channel whole, its back bonds free of anions, the anions apart and the film unpolarised. Then r²SCAN relaxed it for up to about eight steps at one k-point, with the channel's inner planes held, and lined up the two sides by the potentials at their atoms. The insulator's edges are medians over 6 cells of the glass alone, which PET-MAD quenched and r²SCAN relaxed. They are from PBE0 with 1/ε∞ of exact exchange, in one snapshot of PET-MAD's zero-point and 300 K vibrations. The channel's edges are HSE06's at r²SCAN's lattice, with the valence edge raised as spin–orbit coupling raises r²SCAN's. The code is our DFT code, but for the channel's lattice and spin–orbit shift and the glass's ε∞, which are VASP's.", "check_against_measurements": {"summary": "This method failed its check, against internal photoemission from one group on 12 channels and photoemission from seven groups on silicon. Between channels, a change in the insulator's conduction edge over the channel's valence edge was 0.68 eV off (root mean square), where 0.5 was allowed and predicting no change gives 0.70. A change of insulator was 0.69 eV off for electrons, against 0.64, and 0.87 for holes, against 0.92. Without silica, both were about twice as far off as predicting no change. Against internal photoemission, the conduction edges of insulators other than silica lay 0.5 eV too low on silicon, on average, and 0.5 eV too high on germanium. Barriers for holes were 0.7 eV too high on average, and Al₂O₃'s and HfO₂'s on silicon 0.9 to 2.3 eV too high. Nine of the alloy channels weren't compared, SiGe among them. The channel's gap, which the barrier for electrons subtracts, is unchecked, as are the density, the permittivity and the bonds.", "properties": {}}, "caveats": ["The potential feels no long-range field, and it sets where the ions near the interface end up, and so the interface's dipole. Melting eight pairs again in r²SCAN moved their mean barriers by up to 0.7 eV, and the standard errors leave that out.", "A stack has a gap if r²SCAN gives it over 0.3 eV at its one k-point. The others are averaged in, and the mean is unsound if they are the majority.", "By our own rule, a cell is partly crystallised if its cations' strongest Bragg peak is over half a perfect crystal's. Glassy ones have 0.15 to 0.4 of it, and some lie between.", "The hybrid's gaps of these glasses can miss those of real films by about 2 eV either way. Silica's is 9.9 eV against a measured 8.9 (Afanas'ev and Stesmans, 2000)."], "against_photoemission": "This very pair wasn't compared. In the check's Al₂O₃ on InAlAs₂, the insulator's conduction edge over the channel's valence edge is 0.50 eV below one group's measured value, and the barrier for holes is 1.56 eV above what follows from that group's gap of the insulator. Nitrogen moves the valence edge, and this design may miss by another amount.", "this_stack": {"electron_barrier_ev": 2.029, "hole_barrier_ev": 3.505, "r2scan_gap_at_one_k_point_ev": 1.444}, "mean_of_all_stacks": {"electron_barrier_ev": 2.315, "hole_barrier_ev": 3.218, "percent_with_a_gap": 100.0}, "partly_crystallised": false, "strongest_bragg_peak_of_the_cations": 0.157, "mean_atom_of_the_channel_faces": {"bonds_to_insulator_anions": 2.062, "bonds_to_insulator_cations": 0.25, "bonds_along_the_face": 0.0, "share_with_under_four_bonds": 0.25}, "largest_force_left_ev_angstrom": 0.13, "quench_ps": 13.8, "structure_from_learned_potential": {"lattice_angstrom": [[11.771, 0.0, 0.0], [0.0, 11.771, 0.0], [0.0, 0.0, 33.002]], "sites_fractional": [["Al", 0.0161, 0.0135, 0.4486], ["In", 0.2404, 0.243, 0.432], ["Al", 0.0034, 0.5058, 0.4459], ["In", 0.209, 0.6971, 0.4397], ["Al", 0.5211, 0.0079, 0.4514], ["In", 0.7789, 0.2733, 0.4476], ["Al", 0.4751, 0.4787, 0.4457], ["In", 0.7663, 0.7683, 0.4478], ["As", 0.1045, 0.3795, 0.3968], ["As", 0.3997, 0.1198, 0.4014], ["As", 0.1163, 0.8731, 0.4036], ["As", 0.3842, 0.621, 0.4], ["As", 0.6191, 0.3745, 0.404], ["As", 0.8922, 0.1292, 0.4026], ["As", 0.6176, 0.8757, 0.403], ["As", 0.8869, 0.6308, 0.4018], ["Al", 0.9974, 0.249, 0.3548], ["In", 0.2541, 0.9971, 0.3584], ["Al", 0.0005, 0.7524, 0.3569], ["In", 0.2494, 0.4998, 0.3548], ["Al", 0.5054, 0.2502, 0.3573], ["In", 0.7508, 0.0022, 0.3583], ["Al", 0.501, 0.7525, 0.3578], ["In", 0.7512, 0.503, 0.3578], ["As", 0.1142, 0.125, 0.3121], ["As", 0.3858, 0.375, 0.3121], ["As", 0.1142, 0.625, 0.3121], ["As", 0.3858, 0.875, 0.3121], ["As", 0.6142, 0.125, 0.3121], ["As", 0.8858, 0.375, 0.3121], ["As", 0.6142, 0.625, 0.3121], ["As", 0.8858, 0.875, 0.3121], ["Al", 0.0, 0.0, 0.2675], ["In", 0.25, 0.25, 0.2675], ["Al", 0.0, 0.5, 0.2675], ["In", 0.25, 0.75, 0.2675], ["Al", 0.5, 0.0, 0.2675], ["In", 0.75, 0.25, 0.2675], ["Al", 0.5, 0.5, 0.2675], ["In", 0.75, 0.75, 0.2675], ["As", 0.1142, 0.375, 0.2229], ["As", 0.3858, 0.125, 0.2229], ["As", 0.1142, 0.875, 0.2229], ["As", 0.3858, 0.625, 0.2229], ["As", 0.6142, 0.375, 0.2229], ["As", 0.8858, 0.125, 0.2229], ["As", 0.6142, 0.875, 0.2229], ["As", 0.8858, 0.625, 0.2229], ["Al", 0.0, 0.25, 0.1783], ["In", 0.25, 0.0, 0.1783], ["Al", 0.0, 0.75, 0.1783], ["In", 0.25, 0.5, 0.1783], ["Al", 0.5, 0.25, 0.1783], ["In", 0.75, 0.0, 0.1783], ["Al", 0.5, 0.75, 0.1783], ["In", 0.75, 0.5, 0.1783], ["As", 0.1142, 0.125, 0.1338], ["As", 0.3858, 0.375, 0.1338], ["As", 0.1142, 0.625, 0.1338], ["As", 0.3858, 0.875, 0.1338], ["As", 0.6142, 0.125, 0.1338], ["As", 0.8858, 0.375, 0.1338], ["As", 0.6142, 0.625, 0.1338], ["As", 0.8858, 0.875, 0.1338], ["Al", 0.0007, 0.0012, 0.0903], ["In", 0.2444, 0.258, 0.0844], ["Al", 0.9958, 0.5047, 0.0882], ["In", 0.2466, 0.7536, 0.0929], ["Al", 0.4998, 0.0068, 0.0903], ["In", 0.7534, 0.2561, 0.0857], ["Al", 0.5007, 0.4963, 0.0909], ["In", 0.7462, 0.7594, 0.0873], ["As", 0.0948, 0.3792, 0.0419], ["As", 0.4054, 0.1392, 0.0372], ["As", 0.1221, 0.8799, 0.0462], ["As", 0.3766, 0.6199, 0.0539], ["As", 0.6156, 0.393, 0.0408], ["As", 0.8948, 0.1202, 0.0443], ["As", 0.5896, 0.8728, 0.0457], ["As", 0.895, 0.6398, 0.04], ["Al", 0.9708, 0.2529, 0.989], ["In", 0.3058, 0.9551, 0.0111], ["Al", 0.0311, 0.7534, 0.9953], ["In", 0.2301, 0.5196, 0.0039], ["Al", 0.5388, 0.2602, 0.987], ["In", 0.7142, 0.0258, 0.0141], ["Al", 0.4595, 0.6877, 0.9912], ["In", 0.7112, 0.5721, 0.0015], ["O", 0.0386, 0.5258, 0.71], ["O", 0.3249, 0.7825, 0.7918], ["Si", 0.7741, 0.2615, 0.9566], ["O", 0.5314, 0.5783, 0.4778], ["O", 0.8881, 0.9085, 0.4615], ["O", 0.6157, 0.0892, 0.4805], ["Al", 0.5904, 0.3115, 0.8992], ["Si", 0.0064, 0.9221, 0.6339], ["O", 0.0992, 0.4768, 0.548], ["O", 0.7777, 0.2138, 0.5113], ["Si", 0.6424, 0.4257, 0.8066], ["Si", 0.2483, 0.7624, 0.9457], ["Al", 0.1198, 0.3379, 0.5528], ["O", 0.1761, 0.8613, 0.75], ["Si", 0.6291, 0.7876, 0.9341], ["N", 0.9279, 0.5957, 0.5155], ["O", 0.5499, 0.4819, 0.7778], ["Si", 0.8977, 0.154, 0.6413], ["O", 0.0799, 0.609, 0.8562], ["Al", 0.2615, 0.8562, 0.6603], ["Si", 0.4892, 0.5893, 0.5911], ["Al", 0.5986, 0.8016, 0.5838], ["Si", 0.2994, 0.1822, 0.576], ["N", 0.3974, 0.3811, 0.7239], ["Al", 0.8692, 0.2228, 0.7254], ["Al", 0.8391, 0.7087, 0.5406], ["Si", 0.895, 0.9347, 0.5108], ["Al", 0.0026, 0.4079, 0.68], ["Si", 0.3996, 0.4508, 0.9384], ["Si", 0.6329, 0.5992, 0.509], ["Si", 0.6917, 0.1026, 0.5212], ["O", 0.0639, 0.9549, 0.5919], ["Si", 0.4311, 0.1062, 0.8077], ["N", 0.7671, 0.0405, 0.889], ["N", 0.9369, 0.7437, 0.8058], ["N", 0.1136, 0.9281, 0.6722], ["O", 0.2476, 0.8309, 0.6075], ["Si", 0.0686, 0.8914, 0.7205], ["O", 0.3227, 0.3821, 0.8391], ["Si", 0.8661, 0.7461, 0.7596], ["Si", 0.613, 0.6829, 0.6699], ["O", 0.9037, 0.9909, 0.8013], ["O", 0.1827, 0.1984, 0.7304], ["O", 0.0044, 0.021, 0.506], ["Al", 0.2644, 0.7268, 0.5683], ["O", 0.7536, 0.8388, 0.7592], ["O", 0.7917, 0.0858, 0.7367], ["Al", 0.9937, 0.883, 0.8299], ["Al", 0.2494, 0.3368, 0.719], ["Al", 0.893, 0.7584, 0.9198], ["Si", 0.1478, 0.2578, 0.6418], ["Si", 0.9972, 0.5411, 0.891], ["O", 0.604, 0.2126, 0.731], ["O", 0.9254, 0.8272, 0.5368], ["N", 0.6641, 0.1646, 0.9716], ["O", 0.908, 0.0166, 0.646], ["O", 0.3582, 0.0019, 0.7935], ["N", 0.376, 0.962, 0.6674], ["N", 0.6065, 0.6964, 0.9749], ["O", 0.8608, 0.1931, 0.5976], ["Al", 0.4807, 0.5121, 0.7297], ["O", 0.2042, 0.2931, 0.509], ["Si", 0.8521, 0.477, 0.5115], ["O", 0.6175, 0.9255, 0.9467], ["Al", 0.1107, 0.0995, 0.6955], ["Si", 0.9005, 0.1384, 0.81], ["Al", 0.2004, 0.9413, 0.5713], ["O", 0.4421, 0.0122, 0.5556], ["O", 0.8409, 0.3362, 0.9905], ["Si", 0.0478, 0.9062, 0.9232], ["O", 0.6341, 0.1251, 0.5643], ["Si", 0.6173, 0.8446, 0.7443], ["Si", 0.359, 0.0988, 0.6599], ["O", 0.4043, 0.6311, 0.7503], ["O", 0.4306, 0.9285, 0.4804], ["O", 0.7202, 0.4634, 0.6268], ["O", 0.964, 0.425, 0.6311], ["O", 0.2654, 0.4161, 0.9438], ["O", 0.5656, 0.9157, 0.6146], ["O", 0.9371, 0.8025, 0.6341], ["Al", 0.241, 0.9151, 0.7981], ["Al", 0.1496, 0.329, 0.9256], ["Si", 0.0749, 0.5905, 0.5218], ["N", 0.0204, 0.2072, 0.6637], ["Si", 0.0977, 0.52, 0.7534], ["O", 0.8902, 0.5435, 0.8565], ["Al", 0.858, 0.4819, 0.7541], ["N", 0.5804, 0.3887, 0.8489], ["Si", 0.5999, 0.4493, 0.6488], ["O", 0.0983, 0.2523, 0.965], ["Al", 0.9027, 0.1057, 0.8992], ["O", 0.5535, 0.7748, 0.7814], ["Al", 0.1069, 0.1005, 0.8586], ["Si", 0.4636, 0.2542, 0.7305], ["O", 0.2883, 0.852, 0.5356], ["O", 0.7493, 0.6937, 0.659], ["Si", 0.826, 0.7321, 0.6212], ["O", 0.764, 0.414, 0.7881], ["O", 0.1768, 0.6216, 0.7642], ["O", 0.9869, 0.5179, 0.7858], ["O", 0.7569, 0.1566, 0.8086], ["O", 0.7167, 0.4851, 0.5038], ["O", 0.7807, 0.9975, 0.5262], ["Si", 0.4388, 0.7049, 0.7906], ["N", 0.9647, 0.1634, 0.8534], ["O", 0.025, 0.0255, 0.7318], ["Al", 0.1123, 0.1294, 0.5147], ["O", 0.3565, 0.8004, 0.9757], ["O", 0.2746, 0.7391, 0.6905], ["Al", 0.8513, 0.4763, 0.6044], ["O", 0.4279, 0.5174, 0.8949], ["O", 0.8, 0.201, 0.6742], ["O", 0.9815, 0.8411, 0.8832], ["O", 0.3898, 0.2614, 0.5478], ["N", 0.2224, 0.0842, 0.5513], ["O", 0.8858, 0.1816, 0.9454], ["O", 0.3941, 0.1434, 0.6129], ["N", 0.943, 0.831, 0.7284], ["Al", 0.8753, 0.2506, 0.5506], ["O", 0.4965, 0.473, 0.616], ["O", 0.5915, 0.9791, 0.7419], ["O", 0.905, 0.4051, 0.4723], ["O", 0.7508, 0.7612, 0.9146], ["O", 0.7477, 0.7907, 0.5857], ["O", 0.2015, 0.2288, 0.8882], ["O", 0.1824, 0.2065, 0.8161], ["Al", 0.881, 0.9686, 0.7478], ["N", 0.5811, 0.8032, 0.6963], ["O", 0.293, 0.704, 0.9055], ["O", 0.819, 0.6228, 0.7467], ["O", 0.864, 0.6246, 0.5923], ["N", 0.3843, 0.3684, 0.4665], ["Si", 0.9721, 0.6149, 0.8249], ["O", 0.5059, 0.8041, 0.5436], ["N", 0.9564, 0.2153, 0.7709], ["O", 0.1369, 0.6901, 0.5467], ["O", 0.0431, 0.0393, 0.9105], ["Al", 0.5321, 0.9348, 0.6674], ["O", 0.1827, 0.8806, 0.9341], ["O", 0.1299, 0.1191, 0.4606], ["O", 0.1659, 0.3644, 0.6742], ["N", 0.9647, 0.8467, 0.959], ["O", 0.7258, 0.3346, 0.9197], ["O", 0.0176, 0.236, 0.5366], ["O", 0.5825, 0.081, 0.6536], ["O", 0.5839, 0.59, 0.5556], ["N", 0.1206, 0.5776, 0.4724], ["Si", 0.3385, 0.3191, 0.5082], ["Al", 0.4248, 0.6694, 0.8865], ["O", 0.5839, 0.1612, 0.8901], ["N", 0.5772, 0.5512, 0.6872], ["N", 0.4902, 0.3414, 0.9423], ["O", 0.222, 0.1407, 0.658], ["O", 0.569, 0.0793, 0.8122], ["O", 0.4407, 0.6259, 0.8323], ["Al", 0.4428, 0.4664, 0.8435], ["O", 0.4015, 0.56, 0.9692], ["O", 0.1614, 0.685, 0.9748], ["O", 0.8852, 0.3749, 0.7165], ["Al", 0.659, 0.0981, 0.7652], ["O", 0.3645, 0.6239, 0.5778], ["Al", 0.6766, 0.107, 0.8516], ["O", 0.5496, 0.6919, 0.6218], ["Al", 0.6469, 0.1968, 0.6764], ["Al", 0.6531, 0.0594, 0.9259], ["Si", 0.2785, 0.2561, 0.8477], ["O", 0.584, 0.3222, 0.6641], ["Al", 0.2638, 0.7229, 0.7417], ["O", 0.9559, 0.6244, 0.9269], ["Al", 0.105, 0.247, 0.7736], ["O", 0.3821, 0.165, 0.8486], ["O", 0.1559, 0.3923, 0.7588], ["Si", 0.4207, 0.9027, 0.5281], ["N", 0.1999, 0.2792, 0.5958], ["O", 0.8586, 0.4014, 0.5549], ["Al", 0.5345, 0.0566, 0.595], ["O", 0.5292, 0.7597, 0.9011], ["N", 0.7165, 0.714, 0.5053], ["N", 0.1303, 0.961, 0.8317], ["O", 0.0522, 0.4254, 0.9053], ["O", 0.4073, 0.1775, 0.6953], ["O", 0.4273, 0.2082, 0.7746]]}, "structure_after_r2scan": {"lattice_angstrom": [[11.771, 0.0, 0.0], [0.0, 11.771, 0.0], [0.0, 0.0, 33.002]], "sites_fractional": [["Al", 0.0104, 0.0043, 0.4476], ["In", 0.2343, 0.2367, 0.4332], ["Al", 0.0015, 0.498, 0.4454], ["In", 0.2091, 0.6924, 0.4414], ["Al", 0.5147, 0.9992, 0.4507], ["In", 0.7726, 0.2646, 0.4467], ["Al", 0.472, 0.4701, 0.445], ["In", 0.7616, 0.7601, 0.4467], ["As", 0.1042, 0.3745, 0.3966], ["As", 0.3962, 0.1176, 0.4023], ["As", 0.116, 0.8665, 0.4039], ["As", 0.3828, 0.6179, 0.4008], ["As", 0.617, 0.3691, 0.4035], ["As", 0.8891, 0.1246, 0.4021], ["As", 0.6139, 0.8705, 0.4027], ["As", 0.8864, 0.6257, 0.4017], ["Al", 0.9951, 0.2464, 0.3547], ["In", 0.2516, 0.9945, 0.3588], ["Al", 0.9988, 0.7495, 0.3568], ["In", 0.2478, 0.4983, 0.3551], ["Al", 0.5022, 0.2473, 0.3571], ["In", 0.7477, 0.9981, 0.3583], ["Al", 0.4979, 0.7488, 0.3575], ["In", 0.7493, 0.5, 0.3578], ["As", 0.1142, 0.125, 0.3121], ["As", 0.3858, 0.375, 0.3121], ["As", 0.1142, 0.625, 0.3121], ["As", 0.3858, 0.875, 0.3121], ["As", 0.6142, 0.125, 0.3121], ["As", 0.8858, 0.375, 0.3121], ["As", 0.6142, 0.625, 0.3121], ["As", 0.8858, 0.875, 0.3121], ["Al", 0.0, 0.0, 0.2675], ["In", 0.25, 0.25, 0.2675], ["Al", 0.0, 0.5, 0.2675], ["In", 0.25, 0.75, 0.2675], ["Al", 0.5, 0.0, 0.2675], ["In", 0.75, 0.25, 0.2675], ["Al", 0.5, 0.5, 0.2675], ["In", 0.75, 0.75, 0.2675], ["As", 0.1142, 0.375, 0.2229], ["As", 0.3858, 0.125, 0.2229], ["As", 0.1142, 0.875, 0.2229], ["As", 0.3858, 0.625, 0.2229], ["As", 0.6142, 0.375, 0.2229], ["As", 0.8858, 0.125, 0.2229], ["As", 0.6142, 0.875, 0.2229], ["As", 0.8858, 0.625, 0.2229], ["Al", 0.0, 0.25, 0.1783], ["In", 0.25, 0.0, 0.1783], ["Al", 0.0, 0.75, 0.1783], ["In", 0.25, 0.5, 0.1783], ["Al", 0.5, 0.25, 0.1783], ["In", 0.75, 0.0, 0.1783], ["Al", 0.5, 0.75, 0.1783], ["In", 0.75, 0.5, 0.1783], ["As", 0.1142, 0.125, 0.1338], ["As", 0.3858, 0.375, 0.1338], ["As", 0.1142, 0.625, 0.1338], ["As", 0.3858, 0.875, 0.1338], ["As", 0.6142, 0.125, 0.1338], ["As", 0.8858, 0.375, 0.1338], ["As", 0.6142, 0.625, 0.1338], ["As", 0.8858, 0.875, 0.1338], ["Al", 0.0025, 0.9992, 0.0898], ["In", 0.2428, 0.2574, 0.0847], ["Al", 0.9966, 0.5023, 0.0879], ["In", 0.2449, 0.7549, 0.0927], ["Al", 0.5019, 0.0039, 0.0897], ["In", 0.7502, 0.2566, 0.0864], ["Al", 0.4997, 0.4957, 0.0901], ["In", 0.7449, 0.7589, 0.0873], ["As", 0.0878, 0.3693, 0.0413], ["As", 0.4008, 0.1333, 0.0371], ["As", 0.1197, 0.8761, 0.0438], ["As", 0.3712, 0.6159, 0.0534], ["As", 0.6092, 0.3839, 0.0398], ["As", 0.8902, 0.1187, 0.0453], ["As", 0.5848, 0.8656, 0.0445], ["As", 0.8884, 0.6335, 0.0403], ["Al", 0.959, 0.2366, 0.9869], ["In", 0.3118, 0.9397, 0.0107], ["Al", 0.0242, 0.7426, 0.9957], ["In", 0.2248, 0.5085, 0.0048], ["Al", 0.53, 0.2447, 0.9863], ["In", 0.7122, 0.0207, 0.0159], ["Al", 0.4487, 0.668, 0.9885], ["In", 0.7047, 0.5621, 0.0014], ["O", 0.028, 0.5056, 0.7087], ["O", 0.3131, 0.76, 0.7898], ["Si", 0.7637, 0.2427, 0.9538], ["O", 0.5291, 0.5697, 0.4767], ["O", 0.8835, 0.8997, 0.4602], ["O", 0.6099, 0.0776, 0.4803], ["Al", 0.5778, 0.29, 0.8975], ["Si", 0.9989, 0.9024, 0.6318], ["O", 0.0969, 0.4622, 0.5465], ["O", 0.7723, 0.2008, 0.5108], ["Si", 0.6298, 0.4026, 0.8045], ["Si", 0.2369, 0.7435, 0.944], ["Al", 0.118, 0.3236, 0.5514], ["O", 0.1624, 0.8392, 0.7485], ["Si", 0.6143, 0.7693, 0.9322], ["N", 0.9257, 0.5825, 0.5146], ["O", 0.5436, 0.4641, 0.7747], ["Si", 0.8896, 0.1333, 0.639], ["O", 0.0636, 0.5857, 0.8554], ["Al", 0.2527, 0.8361, 0.6589], ["Si", 0.4862, 0.5699, 0.589], ["Al", 0.5935, 0.7818, 0.5817], ["Si", 0.2945, 0.1635, 0.5746], ["N", 0.3872, 0.3597, 0.7229], ["Al", 0.857, 0.1992, 0.7241], ["Al", 0.8367, 0.6955, 0.5392], ["Si", 0.8906, 0.9226, 0.5095], ["Al", 0.9945, 0.3881, 0.6786], ["Si", 0.3867, 0.4287, 0.9371], ["Si", 0.6314, 0.5875, 0.5075], ["Si", 0.6867, 0.0896, 0.5208], ["O", 0.059, 0.9346, 0.5903], ["Si", 0.4163, 0.0837, 0.8062], ["N", 0.7521, 0.0207, 0.8886], ["N", 0.9244, 0.7198, 0.804], ["N", 0.1039, 0.9073, 0.6706], ["O", 0.245, 0.8144, 0.6057], ["Si", 0.056, 0.8696, 0.7184], ["O", 0.307, 0.3583, 0.8378], ["Si", 0.8549, 0.7218, 0.7575], ["Si", 0.6051, 0.6618, 0.6683], ["O", 0.8909, 0.9665, 0.7994], ["O", 0.1704, 0.1754, 0.7291], ["O", 0.9999, 0.0086, 0.5051], ["Al", 0.2627, 0.7098, 0.5669], ["O", 0.7426, 0.8154, 0.7571], ["O", 0.7784, 0.0626, 0.7351], ["Al", 0.9803, 0.8588, 0.8286], ["Al", 0.2389, 0.3139, 0.7178], ["Al", 0.8791, 0.7376, 0.9194], ["Si", 0.1398, 0.2361, 0.6399], ["Si", 0.9795, 0.5174, 0.8898], ["O", 0.5927, 0.1916, 0.73], ["O", 0.9214, 0.8145, 0.5351], ["N", 0.6539, 0.1484, 0.9706], ["O", 0.8981, 0.9955, 0.6425], ["O", 0.344, 0.9792, 0.7916], ["N", 0.3672, 0.9409, 0.6668], ["N", 0.5961, 0.6812, 0.9741], ["O", 0.8544, 0.1765, 0.5955], ["Al", 0.471, 0.4907, 0.7275], ["O", 0.2055, 0.2782, 0.5084], ["Si", 0.8498, 0.4642, 0.5102], ["O", 0.5946, 0.9059, 0.9429], ["Al", 0.1003, 0.0775, 0.6936], ["Si", 0.8871, 0.1139, 0.8085], ["Al", 0.195, 0.9227, 0.5692], ["O", 0.4377, 0.9944, 0.5539], ["O", 0.8309, 0.3211, 0.9865], ["Si", 0.0351, 0.8842, 0.9212], ["O", 0.6286, 0.1081, 0.564], ["Si", 0.6057, 0.8217, 0.7429], ["Si", 0.3504, 0.0774, 0.6585], ["O", 0.3921, 0.6091, 0.7479], ["O", 0.4254, 0.9141, 0.4784], ["O", 0.7153, 0.4447, 0.6253], ["O", 0.9577, 0.4039, 0.6295], ["O", 0.2532, 0.3946, 0.9413], ["O", 0.5577, 0.8944, 0.6128], ["O", 0.9309, 0.7821, 0.6329], ["Al", 0.2271, 0.892, 0.7965], ["Al", 0.1369, 0.3091, 0.9244], ["Si", 0.0726, 0.5775, 0.5211], ["N", 0.0129, 0.1836, 0.6607], ["Si", 0.0859, 0.4978, 0.7523], ["O", 0.8743, 0.5188, 0.8543], ["Al", 0.8465, 0.4572, 0.7527], ["N", 0.5649, 0.3655, 0.8464], ["Si", 0.5942, 0.4286, 0.6467], ["O", 0.0874, 0.2327, 0.9642], ["Al", 0.8884, 0.0832, 0.8981], ["O", 0.542, 0.75, 0.7796], ["Al", 0.0919, 0.0769, 0.8574], ["Si", 0.4526, 0.233, 0.7293], ["O", 0.2848, 0.8342, 0.5335], ["O", 0.7417, 0.6743, 0.6578], ["Si", 0.8192, 0.7124, 0.6202], ["O", 0.7522, 0.3887, 0.7862], ["O", 0.1654, 0.5992, 0.763], ["O", 0.9748, 0.4943, 0.7844], ["O", 0.7429, 0.1303, 0.8075], ["O", 0.7146, 0.4731, 0.5021], ["O", 0.7762, 0.9843, 0.5252], ["Si", 0.4263, 0.6809, 0.7886], ["N", 0.9503, 0.1392, 0.8519], ["O", 0.0112, 0.003, 0.7291], ["Al", 0.1081, 0.115, 0.5136], ["O", 0.3471, 0.7809, 0.973], ["O", 0.2611, 0.7184, 0.689], ["Al", 0.8463, 0.4583, 0.6029], ["O", 0.4148, 0.4944, 0.8933], ["O", 0.7915, 0.1773, 0.6725], ["O", 0.9664, 0.8189, 0.8818], ["O", 0.3869, 0.2433, 0.5477], ["N", 0.2172, 0.0661, 0.5498], ["O", 0.875, 0.1603, 0.9443], ["O", 0.3869, 0.1224, 0.6118], ["N", 0.9313, 0.8078, 0.7266], ["Al", 0.8722, 0.2367, 0.5491], ["O", 0.4931, 0.4518, 0.6128], ["O", 0.5796, 0.956, 0.7418], ["O", 0.9031, 0.3942, 0.4709], ["O", 0.7372, 0.7456, 0.913], ["O", 0.7427, 0.7725, 0.5847], ["O", 0.1854, 0.2059, 0.8869], ["O", 0.1677, 0.1827, 0.8147], ["Al", 0.8667, 0.9442, 0.746], ["N", 0.5712, 0.7817, 0.6946], ["O", 0.2799, 0.6797, 0.9045], ["O", 0.8078, 0.5982, 0.745], ["O", 0.8591, 0.6061, 0.5913], ["N", 0.3857, 0.3585, 0.4671], ["Si", 0.9575, 0.5911, 0.8235], ["O", 0.5019, 0.7872, 0.5411], ["N", 0.9429, 0.1915, 0.7697], ["O", 0.1321, 0.6762, 0.5473], ["O", 0.0296, 0.0173, 0.9088], ["Al", 0.5225, 0.9125, 0.6655], ["O", 0.1701, 0.8585, 0.9307], ["O", 0.1238, 0.1094, 0.4596], ["O", 0.1553, 0.3417, 0.6731], ["N", 0.9538, 0.8261, 0.9577], ["O", 0.7158, 0.311, 0.9157], ["O", 0.0147, 0.2231, 0.5351], ["O", 0.5731, 0.0593, 0.6525], ["O", 0.5829, 0.5764, 0.5543], ["N", 0.1187, 0.5689, 0.4718], ["Si", 0.3402, 0.3065, 0.5083], ["Al", 0.4103, 0.6452, 0.8847], ["O", 0.5684, 0.1397, 0.8891], ["N", 0.5683, 0.5297, 0.6849], ["N", 0.4803, 0.3218, 0.9412], ["O", 0.2135, 0.1186, 0.6564], ["O", 0.5538, 0.058, 0.8114], ["O", 0.4261, 0.6018, 0.8303], ["Al", 0.4269, 0.4428, 0.8424], ["O", 0.3908, 0.5374, 0.9684], ["O", 0.151, 0.6695, 0.9746], ["O", 0.8773, 0.3511, 0.7149], ["Al", 0.6462, 0.0754, 0.7644], ["O", 0.3615, 0.6049, 0.5756], ["Al", 0.6611, 0.0836, 0.8509], ["O", 0.5436, 0.6721, 0.6201], ["Al", 0.6378, 0.1748, 0.6751], ["Al", 0.6381, 0.0395, 0.9254], ["Si", 0.2626, 0.2323, 0.8466], ["O", 0.5793, 0.3015, 0.6624], ["Al", 0.2512, 0.7011, 0.7401], ["O", 0.9362, 0.6008, 0.9251], ["Al", 0.0915, 0.2237, 0.7721], ["O", 0.3659, 0.141, 0.8471], ["O", 0.1427, 0.3695, 0.7572], ["Si", 0.4166, 0.886, 0.5259], ["N", 0.1958, 0.2613, 0.5947], ["O", 0.8551, 0.3872, 0.5533], ["Al", 0.5288, 0.0367, 0.5939], ["O", 0.5162, 0.7329, 0.8993], ["N", 0.7144, 0.7024, 0.5043], ["N", 0.1165, 0.9377, 0.8304], ["O", 0.0354, 0.4019, 0.9041], ["O", 0.3975, 0.1582, 0.6934], ["O", 0.4132, 0.1851, 0.7728]]}, "definitions": "The barrier for holes is the channel's valence edge less the insulator's, and that for electrons is the insulator's conduction edge less the channel's. By our own rule, the glass's valence edge passes over one filled level for every 20 anions, which in oxides usually puts it 0.2 to 0.7 eV under the highest, and with nitrogen can put it further. Its conduction edge passes over up to as many empty levels that are spread over fewer than ten atoms.", "run_times": ["r²SCAN and HSE06 on the channel's crystal in our DFT code (8 atoms): 322 s on 16 vCPUs (Intel Xeon).", "melt, quench and vibrations of the glass with PET-MAD, 6 runs (124 atoms): 2,225 to 3,241 s each on 4 vCPUs (AMD EPYC).", "r²SCAN relaxation of the glass in our DFT code, 6 runs (124 atoms): 115 to 308 s each on 16 vCPUs (AMD EPYC, Intel Xeon).", "levels of the glass in our DFT code, once with HSE06 and twice with dielectric-dependent PBE0, 6 runs (124 atoms): 202 to 381 s each on 16 vCPUs (AMD EPYC, Intel Xeon).", "melt and quench of the insulator on the channel with PET-MAD, 10 runs (270 atoms): 601 to 1,486 s each on 16 vCPUs (AMD EPYC, Intel Xeon).", "r²SCAN relaxation of the stack in our DFT code, 10 runs (270 atoms): 194 to 520 s each on 16 vCPUs (AMD EPYC, Intel Xeon)."]}